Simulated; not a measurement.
{"formula": "Ra2GdAmO6", "space_group": "Fm-3m", "property": "relaxed structure and formation energy", "method": {"name": "r²SCAN", "program": "dft", "known_error": "On compounds of Pa to Cm in our tests, with or without rVV10, it missed over 50 measured formation enthalpies by 0.07 to 0.08 eV per atom and 147 volumes by 2.2% on average."}, "notes": ["DFT took every step of the relaxation. No distortion of lower symmetry was looked for, except any that an order of spins or orbitals brings, so the crystal may be unstable against one.", "The values with spin–orbit coupling rest on a further run, with no atom moved and the spins started along c. All the others leave it out. With Pa to Cm we haven't tested the coupling's effect on the formation energy against measurement, and it can differ much between functionals and between programs.", "The hull is built from a list of measured and predicted phases of these elements, in the same method. Most of those were relaxed by a learned potential and then loosely by DFT, which in a few left the potential's cell as it was.", "In our tests the cohesive energies of Th to Cm missed by up to 1 eV per atom.", "The density takes Am's mass number as 243.", "Our list of phases has no other structure of this formula, so none was compared.", "Nearly all the compounds of Am and Ra from which the hull is built are copies of like elements' compounds, so a missing competing phase is likelier than usual.", "A partly filled 5f shell has several states in r²SCAN, and a calculation can end in one that is up to 0.1 eV per atom above the lowest, with another gap and another ranking of the magnetic orders. In our tests against measurement, r²SCAN bound trivalent americium too weakly, by about 0.8 eV for each Am atom, and tetravalent by 0.4. So it can make americium divalent where it really isn't.", "The moments on americium are the spins alone, without the orbital moment, which opposes the spin and is usually as large or larger. The real moments on americium, and their order, may be quite different, or they may vanish.", "Radium and americium have no stable isotopes, so this crystal is radioactive.", "Its gap is called direct or indirect in the zone of the magnetic cell, which is twice as large as the crystal's primitive cell and folds its bands. r²SCAN puts the filled 5f levels of americium too high and the empty ones too low, so the real gap may be much wider than r²SCAN's, as it was by 1.5 to 2 eV in our tests of three dioxides.", "With spin–orbit coupling a gap in r²SCAN is usually too narrow, so it needn't be nearer the real one than the gap without.", "r²SCAN can choose the wrong magnetic order, or give one to a crystal that really has none."], "values": {"formation_energy_eV_per_atom": -3.1, "energy_above_hull_meV_per_atom": 0, "cohesive_energy_eV_per_atom": 5.73, "band_gap_eV": 1.69, "gap_is_direct": false, "least_direct_gap_eV": 1.72, "density_g_per_cm3": 9.23, "volume_Å3_per_atom": 17.05, "magnetic_order": "antiferromagnetic", "kind_of_order_is_decided_in_this_method": true, "net_moment_μB_per_formula_unit": 0.0, "formation_energy_with_spin_orbit_eV_per_atom": -3.158, "band_gap_with_spin_orbit_eV": 1.39, "dimensions_of_bonding": 3, "is_polar": false, "nearest_neighbours_Å": {"Am–O": 2.13, "Gd–O": 2.27, "Ra–O": 3.11}, "neighbours": {"Ra": "12 O at 3.11 Å [RaO₁₂ cuboctahedron]", "Gd": "6 O at 2.27 Å [GdO₆ octahedron]", "Am": "6 O at 2.13 Å [AmO₆ octahedron]", "O": "1 Am at 2.13 Å, 1 Gd at 2.27 Å and 4 Ra at 3.11 Å"}, "shortest_distances_of_other_pairs_Å": {"Ra–Gd": 3.81, "Ra–Am": 3.81}, "lowest_mixture_of_other_formulas": [{"formula": "Ra3AmO6", "space_group": "P2_1/c", "share_of_atoms": 0.5, "formation_energy_eV_per_atom": -2.661, "structure_is_by_analogy": true}, {"formula": "Gd2O3", "space_group": "Ia-3", "share_of_atoms": 0.25, "formation_energy_eV_per_atom": -3.722, "structure_is_from": "the Materials Project"}, {"formula": "RaAmO3", "space_group": "R-3c", "share_of_atoms": 0.25, "formation_energy_eV_per_atom": -3.024, "structure_is_by_analogy": true}], "energy_above_that_mixture_meV_per_atom": -83}, "structure": {"cell": {"a": 8.803}, "sites": [["Ra", "8c", 0.25, 0.25, 0.25], ["Gd", "4a", 0, 0, 0], ["Am", "4b", 0.5, 0.5, 0.5], ["O", "24e", 0.2579, 0, 0]], "relaxed_in": "r²SCAN", "before_relaxation": {"source": "a guess, made by putting other elements into another crystal's structure, with its cell estimated from like compounds, by learned potentials and a fit to DFT's volumes", "left_out_as_compressed": true, "compared_with": "the relaxed cell, which is over 3% larger"}}, "notes_on_the_results": {"notes": ["Through its 12 O, Ra shares faces with 6 Ra, 4 Gd and 4 Am, and corners with 12 Ra. Through its 6 O, Gd shares faces with 8 Ra, and corners with 6 Am. Through its 6 O, Am shares faces with 8 Ra, and corners with 6 Gd.", "The formation energy is relative to bcc Ra, ferromagnetic hcp Gd, distorted double hcp Am (antiferromagnetic in r²SCAN, unlike the real metal) and O₂ molecules.", "The relaxed crystal is itself among the listed phases, one built by analogy with a form of Ba₂GdUO₆."]}, "run_times": {"relaxation_and_ground_state": ["r²SCAN single point, 9 runs (spin-polarised): from 15 s (10 atoms, 4×4×4 k-mesh, light settings) to 2.3 min (40 atoms, 16 k-points, light settings) on 4 vCPUs (Intel Xeon), summing to 6.9 min.", "r²SCAN single point (20 atoms, 108 k-points, spin-polarised): 57 s on 16 vCPUs (Intel Xeon).", "r²SCAN relaxation (10 atoms, 4×4×4 k-mesh, spin-polarised, 5 steps): 67 s on 4 vCPUs (Intel Xeon).", "r²SCAN single point with band energies, 3 runs (20 atoms, 108 k-points, spin-polarised): from 62 s (bands at 35 k-points) to 67 s (bands at 41 k-points) on 16 vCPUs (Intel Xeon), summing to 3.2 min.", "r²SCAN single point with band energies (20 atoms, 25 k-points, bands at 8 k-points, spin-polarised): 93 s on 4 vCPUs (Intel Xeon).", "r²SCAN+SOC single point with band energies, 2 runs (20 atoms, 25 k-points): 3.8 min (bands at 8 k-points) and 22 min (with a search for the band edges over many further k-points) on 16 vCPUs (Intel Xeon).", "Together these used 8.7 vCPU-hours."]}}